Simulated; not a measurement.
{"formula": "C13H12BrCl2NO5", "space_group": "P-1", "property": "electric field gradients and quadrupole couplings", "method": {"name": "r²SCAN+rVV10", "program": "dft", "known_error": "In our tests on 74 crystals, 83 quadrupole couplings of various elements lay typically 10% from the measured ones, and within 25% four times in five, though small ones can be far off."}, "notes": ["The gradients are for atoms at rest. Vzz is the tensor's principal value of largest size. A coupling is the size of eQVzz/h, for the isotope's tabulated quadrupole moment Q (Stone, IAEA, INDC(NDS)-0833, 2021). A site's number counts its element's sites in the structure's order.", "Our tests had no ²H, and no ¹⁴N in a molecule. Where water or a CH₃, NH₃ or NH₄ group turns, a measured coupling is an average, and can be far smaller.", "The remaining notes are on the crystal's structure and ground state.", "In a crystal of molecules, the gap in r²SCAN+rVV10 was typically 35 to 45% narrower than by G₀W₀ in our tests."], "caution": "Some of these results are doubtful; see the notes after them.", "values": {"sites": {"C1": {"Vzz_1e21_V_per_m2": 2.42, "asymmetry": 0.64}, "C2": {"Vzz_1e21_V_per_m2": 2.54, "asymmetry": 0.37}, "C3": {"Vzz_1e21_V_per_m2": -2.82, "asymmetry": 0.93}, "C4": {"Vzz_1e21_V_per_m2": 2.39, "asymmetry": 0.07}, "C5": {"Vzz_1e21_V_per_m2": 2.84, "asymmetry": 0.14}, "C6": {"Vzz_1e21_V_per_m2": 3.06, "asymmetry": 0.54}, "C7": {"Vzz_1e21_V_per_m2": 5.09, "asymmetry": 0.05}, "C8": {"Vzz_1e21_V_per_m2": 5.01, "asymmetry": 0.06}, "C9": {"Vzz_1e21_V_per_m2": 2.69, "asymmetry": 0.15}, "C10": {"Vzz_1e21_V_per_m2": 5.21, "asymmetry": 0.12}, "C11": {"Vzz_1e21_V_per_m2": -2.67, "asymmetry": 0.56}, "C12": {"Vzz_1e21_V_per_m2": -3.02, "asymmetry": 0.63}, "C13": {"Vzz_1e21_V_per_m2": -3.02, "asymmetry": 0.95}, "H1": {"Vzz_1e21_V_per_m2": 2.92, "asymmetry": 0.04, "isotope": "2H", "quadrupole_coupling_size_MHz": 0.202, "highest_NQR_line_MHz": 0.153}, "H2": {"Vzz_1e21_V_per_m2": 2.74, "asymmetry": 0.08, "isotope": "2H", "quadrupole_coupling_size_MHz": 0.189, "highest_NQR_line_MHz": 0.146}, "H3": {"Vzz_1e21_V_per_m2": 2.75, "asymmetry": 0.08, "isotope": "2H", "quadrupole_coupling_size_MHz": 0.19, "highest_NQR_line_MHz": 0.147}, "H4": {"Vzz_1e21_V_per_m2": 2.91, "asymmetry": 0.05, "isotope": "2H", "quadrupole_coupling_size_MHz": 0.201, "highest_NQR_line_MHz": 0.153}, "H5": {"Vzz_1e21_V_per_m2": 2.84, "asymmetry": 0.04, "isotope": "2H", "quadrupole_coupling_size_MHz": 0.196, "highest_NQR_line_MHz": 0.149}, "H6": {"Vzz_1e21_V_per_m2": 2.72, "asymmetry": 0.09, "isotope": "2H", "quadrupole_coupling_size_MHz": 0.188, "highest_NQR_line_MHz": 0.145}, "H7": {"Vzz_1e21_V_per_m2": 2.66, "asymmetry": 0.08, "isotope": "2H", "quadrupole_coupling_size_MHz": 0.184, "highest_NQR_line_MHz": 0.142}, "H8": {"Vzz_1e21_V_per_m2": 2.73, "asymmetry": 0.09, "isotope": "2H", "quadrupole_coupling_size_MHz": 0.189, "highest_NQR_line_MHz": 0.146}, "H9": {"Vzz_1e21_V_per_m2": 2.68, "asymmetry": 0.08, "isotope": "2H", "quadrupole_coupling_size_MHz": 0.185, "highest_NQR_line_MHz": 0.143}, "H10": {"Vzz_1e21_V_per_m2": 2.61, "asymmetry": 0.1, "isotope": "2H", "quadrupole_coupling_size_MHz": 0.18, "highest_NQR_line_MHz": 0.14}, "H11": {"Vzz_1e21_V_per_m2": 2.89, "asymmetry": 0.12, "isotope": "2H", "quadrupole_coupling_size_MHz": 0.2, "highest_NQR_line_MHz": 0.156}, "H12": {"Vzz_1e21_V_per_m2": 2.75, "asymmetry": 0.09, "isotope": "2H", "quadrupole_coupling_size_MHz": 0.19, "highest_NQR_line_MHz": 0.146}, "O1": {"Vzz_1e21_V_per_m2": -14.0, "asymmetry": 0.15, "isotope": "17O", "quadrupole_coupling_size_MHz": 8.66, "highest_NQR_line_MHz": 2.59}, "O2": {"Vzz_1e21_V_per_m2": 18.2, "asymmetry": 0.75, "isotope": "17O", "quadrupole_coupling_size_MHz": 11.3, "highest_NQR_line_MHz": 3.11}, "O3": {"Vzz_1e21_V_per_m2": 16.0, "asymmetry": 0.4, "isotope": "17O", "quadrupole_coupling_size_MHz": 9.88, "highest_NQR_line_MHz": 2.88}, "O4": {"Vzz_1e21_V_per_m2": 15.7, "asymmetry": 0.42, "isotope": "17O", "quadrupole_coupling_size_MHz": 9.73, "highest_NQR_line_MHz": 2.83}, "O5": {"Vzz_1e21_V_per_m2": -15.2, "asymmetry": 0.05, "isotope": "17O", "quadrupole_coupling_size_MHz": 9.39, "highest_NQR_line_MHz": 2.82}, "N": {"Vzz_1e21_V_per_m2": -6.83, "asymmetry": 0.03, "isotope": "14N", "quadrupole_coupling_size_MHz": 3.38, "highest_NQR_line_MHz": 2.56}, "Br": {"Vzz_1e21_V_per_m2": 81.6, "asymmetry": 0.11, "isotope": "79Br", "quadrupole_coupling_size_MHz": 609, "highest_NQR_line_MHz": 305}, "Cl1": {"Vzz_1e21_V_per_m2": 37.3, "asymmetry": 0.09, "Vzz_axis": "towards a neighbouring C", "isotope": "35Cl", "quadrupole_coupling_size_MHz": 73.6, "highest_NQR_line_MHz": 36.8}, "Cl2": {"Vzz_1e21_V_per_m2": 38.0, "asymmetry": 0.1, "Vzz_axis": "towards a neighbouring C", "isotope": "35Cl", "quadrupole_coupling_size_MHz": 75.0, "highest_NQR_line_MHz": 37.6}}}, "structure": {"cell": {"a": 5.122, "b": 10.068, "c": 14.587, "alpha": 90.88, "beta": 93.85, "gamma": 102.51}, "sites": [["C", "2i", -0.0078, 0.467, 0.1599], ["C", "2i", -0.0026, 0.307, 0.4782], ["C", "2i", 0.0271, 0.7628, 0.9281], ["C", "2i", 0.0628, 0.3434, 0.1429], ["C", "2i", 0.149, 0.5297, 0.2379], ["C", "2i", 0.1549, 0.227, 0.5107], ["C", "2i", 0.1573, 0.0714, 0.7702], ["C", "2i", 0.2981, 0.1454, 0.4544], ["C", "2i", 0.3094, 0.4428, 0.2682], ["C", "2i", 0.3526, 0.8436, 0.0505], ["C", "2i", 0.3966, 0.1502, 0.2935], ["C", "2i", 0.3979, 0.2239, 0.2174], ["C", "2i", 0.4522, 0.9603, 0.7005], ["H", "2i", 0.0379, 0.6813, 0.595], ["H", "2i", 0.0274, 0.0642, 0.7072], ["H", "2i", 0.0414, 0.0575, 0.8304], ["H", "2i", 0.1002, 0.6369, 0.4758], ["H", "2i", 0.191, 0.2165, 0.5842], ["H", "2i", 0.2745, 0.7958, 0.1127], ["H", "2i", 0.2411, 0.0373, 0.4696], ["H", "2i", 0.2999, 0.1692, 0.7739], ["H", "2i", 0.2872, 0.9386, 0.0407], ["H", "2i", 0.5152, 0.1767, 0.4697], ["H", "2i", 0.5028, 0.7969, 0.8422], ["H", "2i", 0.5698, 0.8595, 0.0535], ["O", "2i", 0.0904, 0.1473, 0.0562], ["O", "2i", 0.2301, 0.1639, 0.3585], ["O", "2i", 0.2564, 0.7502, 0.9735], ["O", "2i", 0.2971, 0.9616, 0.7708], ["O", "2i", 0.4739, 0.0423, 0.64], ["N", "2i", 0.2596, 0.3305, 0.2107], ["Br", "2i", 0.2546, 0.4541, 0.9069], ["Cl", "2i", 0.1629, 0.6861, 0.2854], ["Cl", "2i", 0.453, 0.528, 0.6439]], "relaxed_in": "r²SCAN+rVV10", "starting_structure": "a measured one from the Crystallography Open Database"}, "ground_state": {"method": "r²SCAN+rVV10", "program": "dft", "energy_above_hull_meV_per_atom": 354, "magnetic_order": "none"}, "notes_on_the_results": {"notes": ["By Löwdin's projections, Cl1's p orbital along the axis of Vzz holds 1.24 electrons, and the two across it 1.93 each on average; Cl2's p orbital along the axis of Vzz holds 1.23 electrons, and the two across it 1.92 each on average. These counts move charge from anions to cations, so they compare only between sites with like neighbours, and to about 0.03 electron. In our tests such counts followed large changes of a gradient, but not always those of about 10%.", "Where the asymmetry is near 1, Vzz's sign and axis say little.", "The remaining notes are on the crystal's structure and ground state.", "Its volume ends 7% smaller than in the measured structure from which it began. The calculation leaves out thermal and zero-point expansion."]}, "run_times": {"this_property": ["r²SCAN+rVV10 single point with electric field gradients (68 atoms, 56 k-points): 56 s on 16 vCPUs (Intel Xeon).", "r²SCAN+rVV10 single point (68 atoms, 56 k-points): 55 s on 16 vCPUs (Intel Xeon).", "Together these used 30 vCPU-minutes."]}}